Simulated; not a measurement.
{"formula": "Ba3Bi2O6", "space_group": "P-1", "property": "spin–orbit splittings at the band edges", "method": {"name": "r²SCAN with spin–orbit coupling", "program": "our DFT code", "known_error": "In our tests on 11 semiconductors with no atom heavier than tellurium, r²SCAN's split-off energies were typically 5% under the measured ones (in Carrier and Wei, arXiv:cond-mat/0403409), while its gaps are usually too narrow, and its spin splittings have had only one test against measurement (Sakano et al., arXiv:1205.3005)."}, "notes": ["The bands, and so the gap, were made self-consistent with spin–orbit coupling, with no atom moved.", "The crystal has an inversion, which with time reversal keeps every level twofold, so no band's spins are split.", "Coordinates of k are in the reciprocal axes of the conventional cell."], "values": {"r²SCAN_gap_without_the_coupling_eV": 3.39, "r²SCAN_gap_with_the_coupling_eV": 3.32, "valence_top_at": "zone-boundary point k = (0.5, 0, −0.5)", "conduction_bottom_at": "near k = (0.29, 0.58, −0.04)", "valence_spin_splitting_meV": 0, "valence_spin_splitting_coefficient_α_eV_Å": 0, "conduction_spin_splitting_meV": 0, "conduction_spin_splitting_coefficient_α_eV_Å": 0}, "structure": {"cell": {"a": 6.344, "b": 9.93, "c": 12.091, "alpha": 74.26, "beta": 89.59, "gamma": 71.58}, "sites": [["Ba", "1a", 0, 0, 0], ["Ba", "2i", 0.1159, 0.7279, 0.7838], ["Ba", "2i", 0.1799, 0.6026, 0.1997], ["Ba", "2i", 0.4065, 0.2095, 0.4254], ["Ba", "2i", 0.4925, 0.0343, 0.799], ["Bi", "2i", 0.0475, 0.8916, 0.3836], ["Bi", "2i", 0.2535, 0.5029, 0.5742], ["Bi", "2i", 0.3497, 0.3398, 0.989], ["O", "2i", 0.0278, 0.4212, 0.3456], ["O", "2i", 0.1181, 0.8757, 0.2193], ["O", "2i", 0.2229, 0.0391, 0.3699], ["O", "2i", 0.2579, 0.9453, 0.6676], ["O", "2i", 0.2758, 0.32, 0.1562], ["O", "2i", 0.2798, 0.1553, 0.9752], ["O", "2i", 0.3049, 0.7449, 0.9835], ["O", "2i", 0.3115, 0.279, 0.6396], ["O", "2i", 0.4449, 0.5557, 0.6853]], "relaxed_in": "r²SCAN", "starting_structure": "a guess, made by putting other elements into another crystal's structure, and relaxing or resizing it with learned potentials"}, "ground_state": {"method": "r²SCAN", "program": "our DFT code", "energy_above_hull_meV_per_atom": 0, "magnetic_order": "none"}, "notes_on_the_results": {"notes": ["Without the coupling, neither edge is a threefold level that lies clear of the other bands, so no split-off energy is given.", "The remaining notes are on the crystal's structure and ground state.", "An estimate puts this formula's other structure higher. It rests on a stored DFT result in VASP's r²SCAN, shifted by a fit to the scale of our DFT code's r²SCAN. Only the shift depends on a structure that a learned potential relaxed.", "Without spin–orbit coupling, a wide gap in r²SCAN of an oxide of Bi is typically within about 10% of the measured edge of absorption."]}, "run_times": {"this_property": ["Our DFT code, r²SCAN+SOC single point with band energies (33 atoms, 18 k-points, with a search for the band edges over many further k-points): 59 s on 16 vCPUs (AMD EPYC)."]}}